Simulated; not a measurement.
{"series": "Reduction of M(V) with 5 × chloride, at a net charge of 0, to M(IV), with no proton", "what_changes": "the element M", "about": "These values are gathered from the members' own records, and the series may have further members that aren't given here. A pair of members is compared in the methods that have both. The methods disagree on it if two put it in opposite orders, each by more than any stated margin, and it's otherwise too close to tell if one is within that margin. Signs are counted likewise. A percentage is null where the mean size is within the margin. Agreement between methods doesn't show that they're right.", "quantities": [{"quantity": "standard potential against the hydrogen electrode, in V, with 12 outer waters", "methods_and_checks": ["Single points in def2-TZVPD and SMD water, with any CCSD(T) in a local approximation (DLPNO) and near its basis limit, on B3LYP-D4's structures and vibrations of the lowest forms that a learned potential proposed, at 25 °C. Any CCSD(T) has ωB97M-V's outer waters. All methods share their arrangements, which scatter by about 6 kJ/mol a solute, so small differences between members may be chance. Against 76 potentials that were measured, or follow from measured constants, ωB97M-V's values with 12 outer waters were 0.20 V off on average (34% of their mean size), with a mean error of +0.12. The other methods' average misses were: PBE0-D3(BJ) 0.19, r²SCAN-D4 0.31, CCSD(T) 0.08 (on 12). Between like-charged cases that differ only in the ion or the ligand, the 104 changes were off by 35% of their measured mean size, and 96% of the 83 of 0.2 V or more had the right sign. Within one oxidation state, the 46 changes were off by 14% of their measured mean size, and 100% of the 35 of 0.2 V or more had the right sign. The check of ωB97M-V, whose marks were 0.3 V, 50% and 85%, was passed."], "members": [{"member": "V", "note": "[VCl₅(H₂O)] + e⁻ ⇌ [VCl₅(H₂O)]⁻. Its record lists a doubt.", "ωB97M-V": 2.73, "PBE0-D3(BJ)": 2.38, "r²SCAN-D4": 1.65}, {"member": "Mo", "note": "[MoCl₅(H₂O)] + e⁻ ⇌ [MoCl₅(H₂O)]⁻. Its record lists a doubt.", "ωB97M-V": 1.97, "PBE0-D3(BJ)": 1.6, "r²SCAN-D4": 1.23}], "agreement": {"margin": 0.05, "all methods": {"on_each_member's_sign": {"agree": 2, "disagree": 0}, "on_each_pair's_order": {"agree": 1, "disagree": 0}}, "PBE0-D3(BJ) against ωB97M-V": {"on_each_member's_sign": {"agree": 2, "disagree": 0}, "on_each_pair's_order": {"agree": 1, "disagree": 0}, "mean_difference": -0.36, "mean_absolute_difference_as_percent_of_the_mean_size": 15.3, "mean_absolute_difference_in_changes_between_members_as_percent_of_their_mean_size": 2.6}, "r²SCAN-D4 against ωB97M-V": {"on_each_member's_sign": {"agree": 2, "disagree": 0}, "on_each_pair's_order": {"agree": 1, "disagree": 0}, "mean_difference": -0.91, "mean_absolute_difference_as_percent_of_the_mean_size": 38.7, "mean_absolute_difference_in_changes_between_members_as_percent_of_their_mean_size": 44.7}}}, {"quantity": "standard potential against the hydrogen electrode, in V, with no outer waters", "methods_and_checks": ["Single points in def2-TZVPD and SMD water, with any CCSD(T) in a local approximation (DLPNO) and near its basis limit, on B3LYP-D4's structures and vibrations of the lowest forms that a learned potential proposed, at 25 °C. Each species' form was chosen by ωB97M-V, allowing for outer waters, and so needn't be its lowest without them, or in another method. Against 76 potentials that were measured, or follow from measured constants, ωB97M-V's values with no outer waters were 0.47 V off on average (83% of their mean size), with a mean error of +0.43. The other methods' average misses were: PBE0-D3(BJ) 0.36, r²SCAN-D4 0.27, LC-ωPBE-D3(BJ) 0.44, CCSD(T) 0.29 (on 12). Between like-charged cases that differ only in the ion or the ligand, the 104 changes were off by 29% of their measured mean size, and 99% of the 83 of 0.2 V or more had the right sign. Within one oxidation state, the 46 changes were off by 18% of their measured mean size, and 100% of the 35 of 0.2 V or more had the right sign. The check of ωB97M-V, whose marks were 0.3 V, 50% and 85%, was missed."], "members": [{"member": "V", "note": "[VCl₅(H₂O)] + e⁻ ⇌ [VCl₅(H₂O)]⁻. Its record lists a doubt.", "ωB97M-V": 2.89, "PBE0-D3(BJ)": 2.35, "r²SCAN-D4": 1.73, "LC-ωPBE-D3(BJ)": 2.89}, {"member": "Mo", "note": "[MoCl₅(H₂O)] + e⁻ ⇌ [MoCl₅(H₂O)]⁻. Its record lists a doubt.", "ωB97M-V": 2.03, "PBE0-D3(BJ)": 1.56, "r²SCAN-D4": 1.27, "LC-ωPBE-D3(BJ)": 2.02}, {"member": "W", "note": "[WCl₅(H₂O)] + e⁻ ⇌ [WCl₅(H₂O)]⁻. Its record lists a doubt.", "ωB97M-V": 1.18, "PBE0-D3(BJ)": 0.79, "r²SCAN-D4": 0.6, "LC-ωPBE-D3(BJ)": 1.12}], "agreement": {"margin": 0.05, "all methods": {"on_each_member's_sign": {"agree": 3, "disagree": 0}, "on_each_pair's_order": {"agree": 3, "disagree": 0}}, "PBE0-D3(BJ) against ωB97M-V": {"on_each_member's_sign": {"agree": 3, "disagree": 0}, "on_each_pair's_order": {"agree": 3, "disagree": 0}, "mean_difference": -0.467, "mean_absolute_difference_as_percent_of_the_mean_size": 23.0, "mean_absolute_difference_in_changes_between_members_as_percent_of_their_mean_size": 8.8}, "r²SCAN-D4 against ωB97M-V": {"on_each_member's_sign": {"agree": 3, "disagree": 0}, "on_each_pair's_order": {"agree": 3, "disagree": 0}, "mean_difference": -0.833, "mean_absolute_difference_as_percent_of_the_mean_size": 41.0, "mean_absolute_difference_in_changes_between_members_as_percent_of_their_mean_size": 33.9}, "LC-ωPBE-D3(BJ) against ωB97M-V": {"on_each_member's_sign": {"agree": 3, "disagree": 0}, "on_each_pair's_order": {"agree": 3, "disagree": 0}, "mean_difference": -0.0233, "mean_absolute_difference_as_percent_of_the_mean_size": 1.1, "mean_absolute_difference_in_changes_between_members_as_percent_of_their_mean_size": 3.5}}}]}